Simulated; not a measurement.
{"formula": "Cu2InGaO4", "space_group": "P-3m1", "property": "Seebeck coefficient against doping and temperature", "of": {"carriers": "electrons"}, "method": {"name": "Boltzmann equation at a constant relaxation time, on r²SCAN's bands with spin–orbit coupling", "program": "The DFT code and BoltzTraP2 26.3.1", "known_error": "In our tests on 18 doped crystals with gaps under 1 eV in r²SCAN, it missed 76 measured coefficients by 24 μV/K in the median, and nine in ten by under 100. Our checks add no k-points between the lines that a note describes, so a value can occasionally be off by several times what they show, above all where many bands cross near an edge, as in a supercell."}, "notes": ["Each mass is that of one parabolic band with as many electrons and the same conductivity or Seebeck coefficient. Those are of the electrons alone, and count the undoped crystal's own among them.", "The values without an axis are for grains of all orientations side by side.", "While one sign of carrier conducts, the coefficient depends on how the relaxation time changes with energy, and not on its length. The second set of values has scattering in proportion to the density of states, which in doped crystals missed measurements by more, nearly always falling short, and sometimes had the wrong sign.", "The highest power factor is sought among the dopings of 10¹⁷ to 10²¹ per cm³ that give the coefficient the carriers' own sign, and leave the Fermi level within 0.5 eV of the gap.", "Doping only moves the Fermi level in the static crystal's bands, which is crude at 10²¹ per cm³. Phonon drag and polarons are left out, and whether the crystal can be so doped or so heated isn't calculated.", "The remaining notes are on the crystal's structure and ground state.", "r²SCAN binds monovalent Cu in oxides too weakly against divalent Cu and the metal, by about 0.1 eV for each Cu atom in our test against measurement. So it makes Cu₂O unstable against CuO and Cu, though the real one is stable.", "r²SCAN puts Cu's and Ag's filled d levels too high, so such a compound's gap is typically 0.8 to 1.5 eV too narrow, and can close."], "caution": "Some of these results are doubtful; see the notes after them.", "structure": {"cell": {"a": 3.132, "c": 11.548}, "sites": [["Cu", "2d", "1/3", "2/3", 0.2584], ["In", "1a", 0, 0, 0], ["Ga", "1b", 0, 0, 0.5], ["O", "2d", "1/3", "2/3", 0.0992], ["O", "2d", "1/3", "2/3", 0.4177]], "relaxed_in": "r²SCAN", "starting_structure": "a calculated one from the Open Quantum Materials Database"}, "values": {"net_doping_per_cm3": [1e+18, 1e+19, 1e+20, 1e+21], "seebeck_coefficient_microvolt_per_K": {"300 K": [-401, -211, -67, null], "600 K": [-486, -296, -122, null], "900 K": [-297, -328, -161, null]}, "seebeck_coefficient_with_scattering_by_density_of_states_microvolt_per_K": {"300 K": [-356, -170, -44, null], "600 K": [-443, -250, -86, null], "900 K": [-397, -294, -120, null]}, "seebeck_coefficient_by_axis_microvolt_per_K": {"a": {"300 K": [-401, -211, -68, null], "600 K": [-485, -296, -123, null], "900 K": [-250, -326, -165, null]}, "c": {"300 K": [-402, -211, -67, null], "600 K": [-488, -294, -119, null], "900 K": [-409, -334, -154, null]}}, "conductivity_over_relaxation_time_1e18_per_ohm_m_s": {"300 K": [0.057, 0.56, 5.5, null], "600 K": [0.056, 0.55, 5.4, null], "900 K": [0.18, 0.57, 5.2, null]}, "conductivity_over_relaxation_time_by_axis_1e18_per_ohm_m_s": {"a": {"300 K": [0.057, 0.56, 5.5, null], "600 K": [0.056, 0.55, 5.4, null], "900 K": [0.19, 0.58, 5.3, null]}, "c": {"300 K": [0.057, 0.57, 5.5, null], "600 K": [0.056, 0.55, 5.3, null], "900 K": [0.17, 0.56, 5.1, null]}}, "undoped_seebeck_coefficient_microvolt_per_K": {"600 K": -405, "900 K": -252}, "undoped_seebeck_coefficient_with_scattering_by_density_of_states_microvolt_per_K": {"600 K": -626, "900 K": -412}, "undoped_seebeck_coefficient_by_axis_microvolt_per_K": {"a": {"600 K": -323, "900 K": -189}, "c": {"600 K": -602, "900 K": -409}}, "undoped_conductivity_over_relaxation_time_1e18_per_ohm_m_s": {"600 K": 0.0075, "900 K": 0.16}, "undoped_conductivity_over_relaxation_time_by_axis_1e18_per_ohm_m_s": {"a": {"600 K": 0.008, "900 K": 0.17}, "c": {"600 K": 0.0066, "900 K": 0.14}}, "undoped_carriers_of_each_sign_per_cm3": {"600 K": 1.1e+17, "900 K": 2.5e+18}, "fermi_level_above_the_conduction_band_bottom_eV": {"300 K": [-0.05, 0.01, 0.15, null], "600 K": [-0.16, -0.04, 0.14, null], "900 K": [-0.21, -0.11, 0.11, null]}, "conductivity_mass_in_electron_masses": {"300 K": [0.5, 0.5, 0.52, null], "600 K": [0.51, 0.51, 0.53, null], "900 K": [0.52, 0.53, 0.54, null]}, "seebeck_mass_in_electron_masses": {"300 K": [0.49, 0.49, 0.5, null], "600 K": [0.49, 0.49, 0.49, null], "900 K": [0.49, 0.49, 0.49, null]}, "highest_power_factor_over_relaxation_time_1e10_W_per_m_K2_s": {"300 K": 2.9, "600 K": 8.0, "900 K": 14}, "doping_at_that_power_factor_per_cm3": {"300 K": 3e+19, "600 K": 8e+19, "900 K": 1e+20}, "seebeck_coefficient_at_that_power_factor_microvolt_per_K": {"300 K": -128, "600 K": -137, "900 K": -145}, "gap_of_these_bands_eV": 0.8}, "ground_state": {"method": "r²SCAN", "program": "dft", "energy_above_hull_meV_per_atom": 66, "magnetic_order": "none"}, "notes_on_the_results": {"notes": ["The undoped crystal's own electrons and holes change the coefficient by 10 μV/K or more up to 10¹⁹ per cm³ at 900 K, and the second set's often at heavier doping and lower temperature too. Those values hang on the gap, and on giving electrons and holes the same relaxation time. r²SCAN usually makes a gap too narrow. HSE06 gives these bands a gap of 1.86 eV.", "The bands have a gap of 0.80 eV, against a gap of 0.80 eV without spin–orbit coupling.", "Within 0.3 eV of their bottom, the conduction bands have minima at Γ (one valley).", "The sums count the calculated bands' states within 1.2 eV of the band edges, with BoltzTraP2's limit on the Fermi function's argument (fd._FD_XMAX) set to 60. For the second set, our script finds the mean squared velocity at each energy in bins of 0.005 meV, on up to eight randomly shifted k-meshes.", "BoltzTraP2 interpolated the bands from 515 k-points that symmetry leaves distinct, and misses further points near the edges by about 1 meV. The crystal's lattice planes lie up to 11.5 Å apart, so each k-point near a band edge was put on a line of 16 across the zone, at right angles to those planes. As a check, the sums were repeated with lines of half as many, and with a Fourier series that is smoother from one line to the next, each time with other random shifts. That changes the given tables of Seebeck coefficients and conductivities by 2% or less, with a coefficient's size taken as at least 86 μV/K and at most 500.", "The undoped values hang on the gap, and the coefficient above all on the assumption that electrons and holes have the same relaxation time. At 300 K so few carriers cross the gap that they aren't given.", "A null Seebeck coefficient at one doping is where the Fermi level would lie over 0.5 eV beyond the gap, which wasn't calculated."]}, "run_times": {"this_property": ["r²SCAN+SOC single point with band energies, 2 runs (8 atoms, 225 k-points): 10 s (bands at 69 k-points) and 17 s (bands at 152 k-points) on 16 vCPUs (AMD EPYC).", "r²SCAN+SOC single point with band energies, 2 runs (8 atoms, 225 k-points, bands at 170 k-points): 40 to 73 s each on 4 vCPUs (Intel Xeon).", "BoltzTraP2, band interpolation and Boltzmann transport, 3 runs (8 atoms, 8 bands): from 14 s (263 irreducible k-points) to 22 s (515 irreducible k-points) on 4 vCPUs (AMD EPYC), summing to 57 s.", "BoltzTraP2, band interpolation and search for valleys (8 atoms, 8 bands, 181 irreducible k-points): 3 s on 4 vCPUs (AMD EPYC).", "Together these used 19 vCPU-minutes."]}}